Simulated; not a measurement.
{"formula": "Sr2Au7In2", "space_group": "C2/m", "property": "relaxed structure and formation energy", "method": {"name": "r²SCAN", "program": "dft", "known_error": "On alloys and other crystals with few anions or none in our tests, it missed measured formation enthalpies by 0.05 eV per atom and volumes by 1.5% on average. Its competing phases and elements may have used any of our builds. Put on one zero, their energies agreed within 0.13 meV per atom in nine of ten, but about one magnetic run in fifty ended in another state."}, "notes": ["The values with spin–orbit coupling rest on a further run, with no atom moved. All the others leave it out.", "The hull is built from a list of measured and predicted phases of these elements, in the same method. Most of those were relaxed by a learned potential and then loosely by DFT, which in a few left the potential's cell as it was.", "In our tests the cohesive energies of 22 transition metals missed by 0.4 eV per atom on average, and a compound carries its elements' errors in proportion.", "The states at the Fermi level are averaged over about 0.1 eV.", "A label such as Au1 counts that element's sites, in the structure's order.", "The formation energy is relative to fcc Sr (ferromagnetic in r²SCAN, unlike the real metal; the moments lower that metal by about 8 meV per Sr atom), fcc Au and tetragonal In.", "Our list of phases has no other structure of this formula, so none was compared."], "values": {"formation_energy_eV_per_atom": -0.508, "energy_above_hull_meV_per_atom": 59, "cohesive_energy_eV_per_atom": 3.45, "band_gap_eV": 0.0, "states_at_fermi_level_per_eV_per_atom": 0.32, "unenhanced_sommerfeld_coefficient_mJ_per_K2_per_mol_of_atoms": 0.76, "density_g_per_cm3": 11.76, "volume_Å3_per_atom": 22.89, "magnetic_order": "none", "formation_energy_with_spin_orbit_eV_per_atom": -0.507, "band_gap_with_spin_orbit_eV": 0.0, "states_at_fermi_level_with_spin_orbit_per_eV_per_atom": 0.33, "dimensions_of_bonding": 3, "is_polar": false, "nearest_neighbours_Å": {"Au–In": 2.74, "Au–Au": 2.78, "Sr–Au": 3.16}, "neighbours": {"Sr": "12 Au at 3.16 to 3.63 Å and 2 In at 3.54 Å", "Au1": "6 Au (4 at 2.78 and 2 at 2.99 Å), 2 In at 3.12 Å and 4 Sr at 3.55 Å [icosahedron]", "Au2": "2 In at 2.83 and 2.88 Å, 5 Au (2 at 2.89, 2 at 2.97 and 1 at 2.99 Å) and 4 Sr (2 at 3.49 and 2 at 3.63 Å)", "Au3": "2 In at 2.74 and 2.97 Å, 5 Au at 2.78 to 3.09 Å and 3 Sr (1 at 3.16, 1 at 3.22 and 1 at 3.29 Å)", "In": "7 Au at 2.74 to 3.12 Å and 2 Sr at 3.54 Å"}, "lowest_mixture_of_other_formulas": [{"formula": "SrAu5In", "space_group": "I-4m2", "share_of_atoms": 0.535, "formation_energy_eV_per_atom": -0.485, "structure_is_from": "the Materials Project"}, {"formula": "Sr10Au27In17", "space_group": "Pm", "share_of_atoms": 0.335, "formation_energy_eV_per_atom": -0.611, "structure_is_from": "the Materials Project"}, {"formula": "SrAu2", "space_group": "Imma", "share_of_atoms": 0.13, "formation_energy_eV_per_atom": -0.793, "structure_is_from": "the Materials Project"}], "energy_above_that_mixture_meV_per_atom": 59}, "structure": {"cell": {"a": 10.657, "b": 9.397, "c": 5.668, "beta": 117.49}, "sites": [["Sr", "4g", 0, 0.2269, 0], ["Au", "2c", 0, 0, 0.5], ["Au", "4i", 0.264, 0, 0.0192], ["Au", "8j", 0.1617, 0.247, 0.6529], ["In", "4i", 0.3038, 0, 0.5491]], "relaxed_in": "r²SCAN", "before_relaxation": {"source": "a calculated one from the Alexandria database", "space_group": "C2/m", "cell": {"a": 10.645, "b": 9.569, "c": 5.718, "beta": 118.01}, "sites": [["Sr", "4g", 0, 0.2209, 0], ["Au", "2c", 0, 0, 0.5], ["Au", "4i", 0.2767, 0, 0.026], ["Au", "8j", 0.1626, 0.2461, 0.6543], ["In", "4i", 0.3145, 0, 0.5578]]}}, "notes_on_the_results": {"notes": ["DFT reaches this structure both by itself and after a learned potential has taken the relaxation's first steps. No distortion of lower symmetry was looked for, except any that an order of spins or orbitals brings, so the crystal may be unstable against one.", "No lower state came from starting with parallel spins."]}, "run_times": {"relaxation_and_ground_state": ["The learned potential PET-MAD, first guess at the structure, which DFT may not use (11 atoms): 17 s on 4 vCPUs (AMD EPYC).", "r²SCAN single point, 3 runs (11 atoms): from 15 s (147 k-points, light settings) to 23 s (36 k-points, spin-polarised) on 4 vCPUs (Intel Xeon), summing to 60 s.", "r²SCAN single point, 3 runs (11 atoms): from 7 s to 10 s (both of those: 147 k-points, spin-polarised, light settings) on 16 vCPUs (AMD EPYC), summing to 26 s.", "r²SCAN relaxation, 4 runs (11 atoms): from 6 s (75 k-points, 4 steps) to 33 s (384 k-points, 5 steps) on 16 vCPUs, summing to 69 s.", "r²SCAN single point with band energies (11 atoms, 180 k-points, bands at 287 k-points): 21 s on 16 vCPUs (AMD EPYC).", "r²SCAN single point with density of states (11 atoms, 75 k-points, 600-point k-mesh for the density of states): 10 s on 16 vCPUs (AMD EPYC).", "r²SCAN+SOC single point with density of states (11 atoms, 75 k-points, 600-point k-mesh for the density of states): 35 s on 16 vCPUs (AMD EPYC).", "Together these used 48 vCPU-minutes."]}}